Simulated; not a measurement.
{"material": "amorphous La₃₉Al₃₁Hf₃₀ oxide", "family": "amorphous high-κ oxides", "design": {"base": "La", "second": "Hf", "second_percent": 30, "third": "Al", "third_percent": 31, "fourth": null, "fourth_percent": 0, "nitrogen": 0}, "nominal_atomic_percent": {"Al": 11.7, "Hf": 11.32, "La": 14.72, "O": 62.26}, "method": "One cell of this glass, which learned potentials quenched from the melt and DFT then relaxed. One cell's values scatter about the glass's. Springs kept the hot anions from pairing. So fast a quench leaves more disorder than a real glass has, and the composition may really crystallise or unmix. VASP then calculated the cells in r²SCAN+rVV10 at one k-point, without spin. A cell counts as relaxed if no force is over 0.15 eV/Å. A learned potential proposes how the ions follow a strain or a field, and directions in which it slides are pinned. That can leave one cell's modulus a fifth too high. The moduli are Voigt's averages, an upper bound. Neighbours are counted within 1.32 times the cation's usual distance to its three nearest anions, and their means are over the cations. The mean bond length averages each kind of bond's median. The formation energy is from the elements' crystals and molecules, whose runs had their own cutoff and k-meshes, with no correction. The electrons' responses are plain r²SCAN's. The spectrum is of independent electrons on a finer mesh, with the empty bands raised by HSE06's shift. Tauc's line is fitted where α is 30,000 to 200,000 per cm, and no gap is given where it ends well below the cells' lowest transitions. The index is at 633 nm, from ε∞ in a finite field, with that spectrum's dispersion.", "check_against_measurements": {"summary": "Against measurements on dense films and bulk glasses of oxides and oxynitrides, this method's mean error, and its root-mean-square error in a change, were: density 1% low and 5% (45 cases); Young's modulus 18% low and 21% (29 cases); index 1% high and 3% (34 cases); dielectric constant κ 3% low and 37% (76 cases); Tauc gap 13% low and 23% (31 cases, and 1 with no value). Over amorphous materials of all sorts, they were 1% high and 2% for 50 bond lengths, and 1% high and 13% for 53 coordination numbers. No formation energy or thermal conductivity was compared.", "properties": {"density": {"bar": "met", "least_change_taken_as_resolved": "12%"}, "Young's modulus": {"bar": "missed, with an error in a change of 21% (23% among films), against a bar of 11% and 64% for predicting no change", "least_change_taken_as_resolved": "26%"}, "refractive index": {"bar": "missed, with an error in a change of 4.1% among films, against a bar of 3.5% and 19% for predicting no change", "least_change_taken_as_resolved": "7%"}, "dielectric constant κ": {"bar": "missed, with an error in a change of 37% (45% among films), against a bar of 15% and 90% for predicting no change", "least_change_taken_as_resolved": "57%"}, "Tauc gap": {"bar": "missed, with an error in a change of 23%, against a bar of 9% and 39% for predicting no change", "least_change_taken_as_resolved": "26%"}, "mean bond length": {"bar": "missed, with an error in a change of 2.7% among films, against a bar of 2% and 22% for predicting no change", "least_change_taken_as_resolved": "4%"}, "mean coordination number": {"bar": "missed, with an error in a change of 13% (15% among films), against a bar of 10% and 69% for predicting no change", "least_change_taken_as_resolved": "17%"}}}, "known_limit": "In the comparison with measurements, five of nine films with much La or Zr had a calculated κ of 1.6 to 1.8 times the measured one, though two of LaLuO₃ had a third too little. So a rise in κ that comes from adding either may not be real.", "atoms_in_the_cell": {"Al": 12, "Hf": 11, "La": 14, "O": 61}, "density_g_per_cm3": 6.385, "youngs_modulus_gpa": 99.535, "mean_coordination": 6.0, "mean_bond_length_angstrom": 2.217, "formation_energy_ev_per_atom": -3.576, "static_dielectric_constant": 17.913, "refractive_index": 1.953, "tauc_gap_ev": 5.52, "bulk_modulus_gpa": 93.424, "shear_modulus_gpa": 37.633, "electronic_dielectric_constant": 3.717, "hse06_gap_between_levels_at_gamma_ev": 4.995, "failures": [], "structure_from_the_learned_potential": {"cubic_cell_side_angstrom": 11.065, "positions_angstrom": {"Al": [[6.655, 5.415, 7.217], [1.939, 5.77, 0.704], [10.563, 4.059, 6.235], [3.169, 1.767, 4.487], [8.813, 10.876, 5.721], [10.875, 7.141, 9.976], [3.399, 2.578, 1.612], [11.035, 9.514, 7.502], [6.4, 8.543, 6.348], [8.427, 2.475, 7.497], [4.341, 4.679, 0.378], [7.164, 5.081, 1.408]], "Hf": [[0.77, 1.36, 6.647], [1.455, 8.047, 3.965], [8.451, 8.099, 8.505], [4.416, 6.809, 5.102], [6.222, 0.095, 7.788], [8.512, 8.11, 1.115], [1.111, 6.918, 7.075], [6.816, 2.22, 1.191], [9.976, 10.498, 2.523], [0.734, 1.894, 1.351], [6.287, 3.325, 9.287]], "La": [[9.753, 4.174, 10.768], [4.555, 7.467, 9.18], [4.511, 7.514, 1.932], [1.512, 9.25, 0.528], [3.243, 4.35, 7.423], [1.771, 4.636, 3.785], [6.437, 10.258, 3.746], [9.46, 2.889, 3.512], [3.354, 1.41, 9.423], [9.488, 0.515, 10.165], [6.095, 10.183, 11.025], [9.023, 7.123, 4.923], [5.549, 3.612, 4.329], [3.27, 9.946, 6.556]], "O": [[6.613, 9.001, 8.084], [3.465, 8.405, 4.063], [8.809, 2.033, 1.159], [9.169, 8.663, 3.05], [0.505, 5.063, 7.207], [7.325, 3.809, 7.265], [0.199, 6.6, 4.425], [7.576, 8.226, 10.374], [10.492, 8.184, 0.293], [6.164, 7.811, 4.65], [1.278, 10.814, 7.927], [0.15, 11.043, 0.763], [2.38, 2.279, 2.981], [0.495, 3.06, 5.15], [0.055, 2.384, 10.596], [5.35, 1.995, 7.977], [5.637, 5.761, 1.014], [0.594, 5.746, 10.707], [9.254, 4.642, 5.24], [9.4, 6.471, 9.329], [0.745, 9.468, 2.811], [2.777, 6.446, 8.184], [1.357, 8.715, 5.981], [4.65, 7.919, 6.826], [5.859, 1.721, 10.589], [2.034, 2.403, 7.811], [9.681, 9.683, 8.685], [3.455, 6.24, 11.006], [2.661, 1.36, 0.609], [3.335, 3.385, 5.213], [10.457, 10.848, 6.274], [4.965, 3.255, 1.631], [10.125, 2.593, 7.167], [8.013, 9.328, 5.794], [2.667, 4.205, 1.197], [3.895, 9.013, 0.181], [4.289, 5.531, 3.532], [2.219, 0.673, 5.425], [2.504, 6.219, 5.577], [1.903, 6.921, 2.098], [5.585, 10.267, 6.019], [10.904, 1.167, 3.007], [7.236, 4.018, 11.053], [10.205, 7.87, 6.934], [5.818, 5.366, 8.76], [4.428, 10.543, 8.649], [4.836, 1.374, 4.18], [4.25, 3.689, 9.947], [0.84, 8.104, 8.858], [7.289, 3.813, 2.678], [7.377, 0.018, 9.365], [8.327, 2.563, 9.242], [7.862, 1.012, 6.664], [8.681, 10.25, 0.989], [8.639, 0.28, 4.001], [6.225, 0.473, 1.877], [5.326, 5.224, 6.071], [6.543, 8.655, 1.808], [7.493, 6.917, 6.931], [8.544, 6.101, 1.473], [11.047, 3.722, 2.028]]}}, "structure_relaxed_by_dft": {"cubic_cell_side_angstrom": 11.064, "positions_angstrom": {"Al": [[6.648, 5.411, 7.221], [1.923, 5.755, 0.721], [10.565, 4.048, 6.232], [3.156, 1.791, 4.499], [8.827, 10.885, 5.741], [10.863, 7.139, 9.974], [3.418, 2.566, 1.621], [11.06, 9.514, 7.507], [6.404, 8.537, 6.349], [8.436, 2.486, 7.501], [4.327, 4.674, 0.368], [7.152, 5.087, 1.397]], "Hf": [[0.776, 1.361, 6.653], [1.47, 8.032, 3.979], [8.458, 8.112, 8.49], [4.428, 6.809, 5.097], [6.224, 0.095, 7.766], [8.499, 8.111, 1.103], [1.104, 6.921, 7.061], [6.807, 2.22, 1.21], [9.978, 10.506, 2.52], [0.751, 1.901, 1.354], [6.28, 3.314, 9.293]], "La": [[9.748, 4.16, 10.772], [4.569, 7.476, 9.191], [4.49, 7.499, 1.92], [1.51, 9.238, 0.531], [3.239, 4.358, 7.447], [1.771, 4.639, 3.793], [6.543, 10.162, 3.711], [9.463, 2.886, 3.505], [3.326, 1.37, 9.417], [9.486, 0.514, 10.164], [6.086, 10.205, 11.025], [9.012, 7.109, 4.926], [5.548, 3.608, 4.329], [3.292, 9.95, 6.509]], "O": [[6.624, 9.007, 8.076], [3.485, 8.425, 4.054], [8.812, 2.033, 1.159], [9.085, 8.69, 3.065], [0.541, 5.047, 7.181], [7.316, 3.807, 7.287], [0.195, 6.6, 4.458], [7.568, 8.233, 10.363], [10.471, 8.184, 0.293], [6.202, 7.786, 4.646], [1.3, 10.82, 7.941], [0.157, 11.038, 0.773], [2.381, 2.286, 2.983], [0.483, 3.045, 5.139], [0.067, 2.375, 10.59], [5.349, 1.984, 7.982], [5.625, 5.761, 0.987], [0.576, 5.753, 10.725], [9.239, 4.627, 5.249], [9.394, 6.472, 9.318], [0.708, 9.44, 2.839], [2.78, 6.48, 8.165], [1.346, 8.734, 5.987], [4.667, 7.914, 6.817], [5.862, 1.711, 10.601], [2.038, 2.404, 7.817], [9.692, 9.695, 8.681], [3.43, 6.235, 11.01], [2.676, 1.355, 0.61], [3.304, 3.406, 5.231], [10.474, 10.85, 6.286], [4.972, 3.267, 1.62], [10.136, 2.587, 7.176], [8.033, 9.328, 5.805], [2.661, 4.192, 1.2], [3.878, 9.017, 0.151], [4.288, 5.535, 3.525], [2.218, 0.676, 5.42], [2.499, 6.276, 5.542], [1.903, 6.906, 2.126], [5.606, 10.252, 5.988], [10.918, 1.167, 3.003], [7.23, 4.016, 11.049], [10.196, 7.869, 6.932], [5.783, 5.363, 8.75], [4.431, 10.526, 8.614], [4.828, 1.432, 4.188], [4.24, 3.672, 9.946], [0.824, 8.104, 8.853], [7.29, 3.825, 2.677], [7.369, 0.017, 9.35], [8.327, 2.56, 9.245], [7.872, 1.018, 6.678], [8.669, 10.254, 0.987], [8.666, 0.305, 4.023], [6.229, 0.474, 1.902], [5.327, 5.224, 6.07], [6.522, 8.634, 1.792], [7.487, 6.913, 6.937], [8.53, 6.111, 1.482], [11.046, 3.726, 2.024]]}}, "run_times": ["melt and quench on the learned potential PET-MAD-S 1.6 (with VASP's single points, to correct its pressure), 6 runs (98 to 101 atoms): 5,148 to 9,460 s each on 4 vCPUs (AMD EPYC).", "r²SCAN+rVV10 relaxation in VASP, 6 runs (98 to 101 atoms): 529 to 2,645 s each on 16 vCPUs (AMD EPYC).", "r²SCAN response to a field in VASP, 4 runs (98 to 101 atoms): 1,614 to 2,492 s each on 16 vCPUs (AMD EPYC, Intel Xeon).", "r²SCAN+rVV10 force constants in VASP, 4 runs (98 to 101 atoms): 1,047 to 2,842 s each on 16 vCPUs (AMD EPYC, Intel Xeon).", "r²SCAN+rVV10 elastic constants in VASP, 6 runs (98 to 101 atoms): 1,766 to 3,369 s each on 16 vCPUs (AMD EPYC).", "HSE06 levels in VASP, 4 runs (98 to 101 atoms): 410 to 474 s each on 16 vCPUs (AMD EPYC).", "r²SCAN optical spectrum in VASP, 4 runs (98 to 101 atoms): 899 to 1,871 s each on 16 vCPUs (AMD EPYC)."]}